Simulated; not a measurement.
{"formula": "InNbS2", "space_group": "P6_3/mmc", "property": "band gap", "method": {"name": "HSE06, without phonons or spin–orbit coupling, but for the values that name the coupling", "program": "dft", "known_error": "In our tests HSE06 closed several narrow gaps, of up to 0.3 eV, and an optical one of 0.75 eV. A zero can also be false where the real crystal has a lower symmetry."}, "notes": ["The calculation keeps the crystal's symmetry, so it could miss a gap that needs orbitals or charges to order, or atoms to pair."], "values": {"band_gap_eV": 0.0, "band_gap_with_spin_orbit_eV": 0.0}, "structure": {"cell": {"a": 3.361, "c": 16.646}, "sites": [["In", "2a", 0, 0, 0], ["Nb", "2b", 0, 0, 0.25], ["S", "4f", "1/3", "2/3", 0.1564]], "relaxed_in": "r²SCAN", "starting_structure": "a calculated one from the Open Quantum Materials Database"}, "ground_state": {"method": "r²SCAN", "program": "dft", "energy_above_hull_meV_per_atom": 43, "band_gap_eV": 0.0, "magnetic_order": "none"}, "notes_on_the_results": {"notes": ["When HSE06 is made self-consistent with spin–orbit coupling, there is still no gap.", "The remaining notes are on the crystal's structure and ground state.", "The crystal lies 43 meV per atom above another structure of this formula, one from the Materials Project in space group P-6m2."]}, "run_times": {"this_property": ["HSE06 single point with band energies (8 atoms, 128 k-points, bands at 2 k-points): 18 s on 16 vCPUs (Intel Xeon).", "HSE06 single point (8 atoms, 128 k-points): 8 s on 16 vCPUs (AMD EPYC).", "r²SCAN+SOC single point with band energies (8 atoms, 200 k-points, with a search for the band edges over many further k-points): 6 s on 16 vCPUs (Intel Xeon).", "HSE06+SOC single point (8 atoms, 128 k-points): 2.3 min on 16 vCPUs (Intel Xeon).", "Together these used 45 vCPU-minutes."]}}